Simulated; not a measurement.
{"formula": "CeV2O6(IO3)", "space_group": "Pbcm", "property": "relaxed structure and formation energy", "method": {"name": "r²SCAN", "program": "dft", "known_error": "On oxides and halides in our tests, it missed measured formation enthalpies by 0.07 eV per atom and volumes by 1% on average. Its competing phases and elements may have used any of our builds. Put on one zero, their energies agreed within 0.13 meV per atom in nine of ten, but about one magnetic run in fifty ended in another state."}, "notes": ["A learned potential took the relaxation's first steps, and DFT finished it. No distortion of lower symmetry was looked for, except any that an order of spins or orbitals brings, so the crystal may be unstable against one.", "The values with spin–orbit coupling rest on a further run, with no atom moved and the spins started along c. All the others leave it out.", "The hull is built from a list of measured and predicted phases of these elements, in the same method. Most of those were relaxed by a learned potential and then loosely by DFT, which in a few left the potential's cell as it was.", "In our tests the cohesive energies of 22 transition metals missed by 0.4 eV per atom on average, and a compound carries its elements' errors in proportion.", "A label such as V1 counts that element's sites, in the structure's order.", "Our list of phases has no other structure of this formula, so none was compared.", "r²SCAN leaves the 4f electron of trivalent Ce at the Fermi level, which can make an insulator a metal. A partly filled 4f shell has several states in r²SCAN, and a calculation can end in one that is up to 0.1 eV per atom above the lowest.", "Beside the open 4f shell of trivalent Ce, Eu or Yb, the gap in r²SCAN usually opens at the 4f levels, and was 4 to 8 times too narrow in our tests on five oxides.", "r²SCAN can choose the wrong magnetic order, or give one to a crystal that really has none.", "The moment on Ce is the spin alone, without the orbital moment, which opposes the spin and is usually larger."], "caution": "Some of these results are doubtful; see the notes after them.", "values": {"formation_energy_eV_per_atom": -2.239, "energy_above_hull_meV_per_atom": 22, "cohesive_energy_eV_per_atom": 5.33, "band_gap_eV": 0.19, "gap_is_direct": true, "least_direct_gap_eV": 0.19, "density_g_per_cm3": 4.62, "volume_Å3_per_atom": 14.18, "magnetic_order": "ferrimagnetic", "kind_of_order_is_decided_in_this_method": false, "net_moment_μB_per_formula_unit": 0.0, "formation_energy_with_spin_orbit_eV_per_atom": -2.234, "band_gap_with_spin_orbit_eV": 0.18, "dimensions_of_bonding": 3, "is_polar": false, "nearest_neighbours_Å": {"V–O": 1.64, "I–O": 1.79, "Ce–O": 2.37}, "neighbours": {"Ce": "9 O at 2.37 to 2.71 Å", "V1 and V2": "5 O (2 at 1.64 to 1.66 and 3 at 1.92 to 2.01 Å, the nearest two 109 to 111° apart)", "I": "3 O (1 at 1.79 and 2 at 1.83 Å) [IO₃ trigonal pyramid]", "O1": "3 V (2 at 1.92 and 1 at 1.93 Å)", "O2, O3 and O7": "1 V at 1.64 to 1.66 Å and 1 Ce at 2.37 to 2.56 Å", "O4": "3 V (2 at 1.92 and 1 at 2.01 Å)", "O5": "1 I at 1.79 Å and 1 Ce at 2.39 Å", "O6": "1 I at 1.83 Å and 2 Ce at 2.48 and 2.71 Å"}, "shortest_distances_of_other_pairs_Å": {"V–V": 3.09, "Ce–V": 3.97}, "lowest_mixture_of_other_formulas": [{"formula": "CeV4O12", "space_group": "I4_1/acd", "share_of_atoms": 0.654, "formation_energy_eV_per_atom": -2.714, "structure_is_by_analogy": true}, {"formula": "Ce(IO3)4", "space_group": "P4_2/n", "share_of_atoms": 0.262, "formation_energy_eV_per_atom": -0.878, "structure_is_from": "the Materials Project"}, {"formula": "CeO2", "space_group": "Fm-3m", "share_of_atoms": 0.069, "formation_energy_eV_per_atom": -3.718, "structure_is_from": "the Materials Project"}, {"formula": "I2", "share_of_atoms": 0.015}], "energy_above_that_mixture_meV_per_atom": 22}, "measured": ["Measured at 100 K: a = 7.035 Å, b = 14.522 Å and c = 7.267 Å (Eaton et al., Chemical Communications, 2014; COD 7112151). The relaxed volume is 0.7% smaller. In the measured cell, the relaxed fractional coordinates put every atom within 0.05 Å of its measured place.", "Measured: volume 14.28 Å³/atom (100 K, diffraction)."], "structure": {"cell": {"a": 7.04, "b": 14.449, "c": 7.247}, "sites": [["Ce", "4d", 0.153, 0.0483, 0.25], ["V", "4c", 0.4703, 0.25, 0], ["V", "4d", 0.1774, 0.7711, 0.25], ["I", "4d", 0.2953, 0.4423, 0.25], ["O", "4c", 0.7444, 0.25, 0], ["O", "4d", 0.0079, 0.6928, 0.25], ["O", "4d", 0.0801, 0.8749, 0.25], ["O", "4d", 0.4631, 0.7782, 0.25], ["O", "4d", 0.4749, 0.9957, 0.25], ["O", "8e", 0.1752, 0.51, 0.0707], ["O", "8e", 0.337, 0.1576, 0.0439]], "relaxed_in": "r²SCAN", "before_relaxation": {"source": "a measured one from the Crystallography Open Database", "space_group": "Pbcm", "cell": {"a": 7.035, "b": 14.522, "c": 7.267}, "sites": [["Ce", "4d", 0.1501, 0.0478, 0.25], ["V", "4c", 0.4667, 0.25, 0], ["V", "4d", 0.1821, 0.7716, 0.25], ["I", "4d", 0.2985, 0.4438, 0.25], ["O", "4c", 0.7402, 0.25, 0], ["O", "4d", 0.0123, 0.6947, 0.25], ["O", "4d", 0.0829, 0.8742, 0.25], ["O", "4d", 0.4678, 0.7802, 0.25], ["O", "4d", 0.476, 0.9984, 0.25], ["O", "8e", 0.1755, 0.5089, 0.0712], ["O", "8e", 0.3329, 0.1589, 0.045]]}}, "notes_on_the_results": {"notes": ["Through its 9 O, Ce shares edges with 2 Ce and 1 I, and corners with 4 V and 3 I. Through its 5 O, each V shares edges with 2 V, and corners with 2 Ce and 2 V (V–O–V 142 to 147°). Through its 3 O, I shares an edge with 1 Ce, and corners with 3 Ce.", "The formation energy is relative to fcc Ce, bcc V, solid I₂ and O₂ molecules.", "The relaxed crystal is itself among the listed phases, one from the Materials Project, and the Materials Project or the COD lists a sample in its space group.", "The magnetic order is undecided, since the states that were compared may fill their orbitals differently. Its opposed Ce moments are equal, as in an antiferromagnet, and it counts as ferrimagnetic only because the cell that was calculated lacks the symmetry that relates their sites in the structure that is given.", "In its magnetic order, a distortion shifts atoms by up to 0.02 Å, which is averaged out in the structure that is given.", "Both edges of the gap belong to the spin of the negative moments. Its gap is called direct or indirect in the zone of the magnetic cell, which is twice as large as the crystal's primitive cell and folds its bands.", "Spin–orbit coupling changes the gap by at most a third, and on average narrows the direct gaps by under a third of the least one, so the bands are taken not to be inverted by it. Its band edges weren't searched for again with spin–orbit coupling, so its gap with that may be too wide."]}, "run_times": {"relaxation_and_ground_state": ["The learned potential PET-OMat, first guess at the structure, which DFT may not use (52 atoms): 16 s on 4 vCPUs (AMD EPYC).", "r²SCAN single point, 11 runs (spin-polarised): from 1.9 min (52 atoms, 18 k-points, light settings) to 5.6 min (104 atoms, 8 k-points, light settings) on 16 vCPUs (Intel Xeon), summing to 37 min.", "r²SCAN single point, 2 runs (52 atoms, spin-polarised): 14 min (60 k-points) and 29 min (64 k-points) on 32 vCPUs (Intel Xeon).", "r²SCAN relaxation, with its SCF unconverged, 2 runs (52 atoms, 60 k-points, spin-polarised): 9.5 to 19 min each on 16 vCPUs (Intel Xeon).", "r²SCAN relaxation, 2 runs (52 atoms, 60 k-points, spin-polarised, 9 steps): 54 to 55 min each on 32 vCPUs (Intel Xeon).", "r²SCAN relaxation (52 atoms, 24 k-points, spin-polarised, 7 steps): 27 min on 16 vCPUs (Intel Xeon).", "r²SCAN single point, with its SCF unconverged, 2 runs (52 atoms, spin-polarised): 5.2 min (60 k-points) and 21 min (64 k-points) on 16 vCPUs.", "r²SCAN single point (52 atoms, 18 k-points, light settings): 24 s on 4 vCPUs (Intel Xeon).", "r²SCAN single point, 3 runs (104 atoms, spin-polarised): from 38 s (8 k-points, light settings) to 3.5 min (30 k-points) on 16 vCPUs, summing to 5.4 min.", "r²SCAN relaxation (104 atoms, 16 k-points, spin-polarised, 6 steps): 3.0 min on 16 vCPUs (Intel Xeon).", "r²SCAN single point with band energies, 3 runs (104 atoms, spin-polarised): from 92 s (8 k-points, bands at 18 k-points) to 9.5 min (30 k-points, bands at 51 k-points) on 16 vCPUs, summing to 17 min.", "r²SCAN+SOC single point with band energies (104 atoms, 8 k-points, bands at 18 k-points): 12 min on 16 vCPUs (Intel Xeon).", "Together these used 123 vCPU-hours."]}}